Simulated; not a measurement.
{"material": "amorphous Zn₀.₆Ho₀.₄O₁.₂ on monolayer MoSe₂", "family": "amorphous insulators on monolayer channels", "design": {"channel": "MoSe2", "host": "Zn", "guest": "Ho", "share": 0.4, "nitrogen": 0}, "what": "one periodic stack of amorphous Zn₀.₆Ho₀.₄O₁.₂ and monolayer MoSe₂, with two interfaces", "formula": "Ho26Mo12Zn39H8O82Se24", "method": "A stack is periodic, with one perfect trigonal prismatic sheet of 12 formula units between the two faces of a film of the insulator. The film was melted and quenched alone by the learned potential PET-MAD, with every mass set to 25 u, and four hydrogens on each face, which extra anions balance (two H₂O in an oxide). Restraints kept it within 21 Å, the anions apart, and each hydrogen on an anion near its face. That potential, with D3's dispersion, laid the sheet on the film and set the stack's height. Then r²SCAN+rVV10 relaxed its atoms for up to about eight steps at Γ, and r²SCAN at one other k-point lined up the sheet and the film's middle by the potentials at their atoms. The insulator's edges are medians over 6 cells of the glass alone, which PET-MAD quenched and r²SCAN relaxed. They are from PBE0 with 1/ε∞ of exact exchange, in one snapshot of PET-MAD's zero-point and 300 K vibrations. The sheet is cut from the 2H crystal, as r²SCAN+rVV10 relaxes that. Its edges are the free sheet's in HSE06, each moved as spin–orbit coupling moves r²SCAN's. The code is our DFT code, but for the crystal, the spin–orbit shifts and the glass's ε∞, which are VASP's.", "check_against_measurements": {"summary": "This method failed its check, against 20 barriers for holes by photoemission on MoS₂ and WS₂ of one or more layers. A change of insulator was 1.31 eV off (root mean square), where 0.5 was allowed and predicting no change gives 1.28. The values were 1.0 eV off, and the worst, one each of TiO₂ and ZnO, 2.5 eV. Three changes of channel on silica were 0.95 eV off, against 0.57. Six conduction edges by internal photoemission were from 0.4 eV too low to 1.4 eV too high. These figures are from before hydrogen was tethered to the anions in the melt. The channel's gap, which the barrier for electrons subtracts, is unchecked, as are the density, the permittivity and the bonds.", "properties": {}}, "known_limit": "Where our DFT code holds a lanthanide's 4f shell in the core, it uses pslibrary's PAW files with an added f projector. That projector was set by agreement with VASP, so a repeat in VASP isn't wholly independent.", "caveats": ["The barriers rest on the dipoles of the film's faces, which the potential and the assumed amount of hydrogen set, and the standard errors leave that out. The potential feels no long-range field, and nothing keeps a film unpolarised. So a stack's barriers are for the film's middle, between faces whose own can differ by 2 eV. An insulator that is grown on a sheet may meet it quite differently, and its screening of the sheet's gap isn't included.", "A stack has a gap if r²SCAN gives it over 0.3 eV at its one k-point. The others are averaged in, and the mean is unsound if they are the majority.", "The learned potential treated Ho as Y. DFT has Ho with its 4f shell in the core, so the edges leave out any 4f levels.", "By our own rule, a cell is partly crystallised if its cations' strongest Bragg peak is over half a perfect crystal's. Glassy ones have 0.15 to 0.4 of it, and some lie between.", "The hybrid's gaps of these glasses can miss those of real films by about 2 eV either way. Silica's is 9.9 eV against a measured 8.9 (Afanas'ev and Stesmans, 2000).", "The quick quench leaves defects in some films, such as molecules of water, or silicon with under four anions."], "this_stack": {"electron_barrier_ev": 1.354, "hole_barrier_ev": 0.997, "r2scan_gap_at_one_k_point_ev": 1.551}, "mean_of_all_stacks": {"electron_barrier_ev": 1.346, "hole_barrier_ev": 1.004, "percent_with_a_gap": 100.0}, "partly_crystallised": false, "strongest_bragg_peak_of_the_cations": 0.195, "closest_pair_across_without_hydrogen": {"atoms": "Se–O", "angstrom": 2.91}, "hydrogens_on_no_anion": 0, "oxygens_with_two_or_more_hydrogens": 0, "quench_ps": 15.3, "structure_from_learned_potential": {"lattice_angstrom": [[11.46, 0.0, 0.0], [-5.73, 9.924, 0.0], [0.0, 0.0, 26.023]], "sites_fractional": [["Mo", 0.1481, 0.6379, 0.05], ["Se", 0.8149, 0.3052, 0.9855], ["Se", 0.8141, 0.3024, 0.1137], ["Mo", 0.3153, 0.9716, 0.0509], ["Se", 0.9779, 0.6376, 0.9889], ["Se", 0.9814, 0.6364, 0.1142], ["Mo", 0.1482, 0.1384, 0.0516], ["Se", 0.8146, 0.8039, 0.9877], ["Se", 0.8137, 0.8061, 0.1142], ["Mo", 0.316, 0.473, 0.0507], ["Se", 0.9837, 0.138, 0.9867], ["Se", 0.98, 0.1387, 0.1141], ["Mo", 0.4813, 0.8032, 0.0495], ["Se", 0.1492, 0.4725, 0.9862], ["Se", 0.1472, 0.4712, 0.1136], ["Mo", 0.4829, 0.3059, 0.0514], ["Se", 0.1456, 0.9682, 0.9892], ["Se", 0.1491, 0.9721, 0.1156], ["Mo", 0.6475, 0.6372, 0.0511], ["Se", 0.3159, 0.3057, 0.9883], ["Se", 0.3153, 0.306, 0.1147], ["Mo", 0.815, 0.9717, 0.0499], ["Se", 0.4823, 0.6371, 0.9864], ["Se", 0.4814, 0.6393, 0.1145], ["Mo", 0.6485, 0.138, 0.0493], ["Se", 0.316, 0.806, 0.9869], ["Se", 0.314, 0.8036, 0.113], ["Mo", 0.8128, 0.4693, 0.051], ["Se", 0.4804, 0.1388, 0.9868], ["Se", 0.4834, 0.1375, 0.1138], ["Mo", 0.9801, 0.8043, 0.0522], ["Se", 0.6477, 0.4711, 0.9874], ["Se", 0.6486, 0.4718, 0.1154], ["Mo", 0.981, 0.3046, 0.0497], ["Se", 0.648, 0.9705, 0.9855], ["Se", 0.6466, 0.9699, 0.112], ["Zn", 0.4872, 0.5361, 0.4928], ["Zn", 0.7237, 0.9973, 0.3421], ["Zn", 0.538, 0.9272, 0.4331], ["O", 0.7937, 0.8051, 0.2324], ["O", 0.8926, 0.9077, 0.4793], ["Ho", 0.9824, 0.7295, 0.6265], ["O", 0.4661, 0.2874, 0.8029], ["O", 0.6616, 0.128, 0.3218], ["O", 0.3831, 0.2036, 0.336], ["O", 0.1519, 0.7279, 0.8867], ["O", 0.6699, 0.605, 0.7864], ["Zn", 0.5413, 0.7292, 0.3679], ["O", 0.407, 0.8601, 0.2228], ["Ho", 0.0872, 0.3877, 0.4984], ["O", 0.1875, 0.3232, 0.3155], ["O", 0.3591, 0.9556, 0.8129], ["O", 0.3624, 0.7185, 0.8135], ["Zn", 0.1644, 0.0934, 0.6605], ["O", 0.874, 0.252, 0.7386], ["O", 0.2752, 0.1966, 0.4347], ["Ho", 0.1664, 0.567, 0.6231], ["O", 0.6851, 0.3844, 0.6273], ["Zn", 0.6402, 0.4282, 0.7983], ["Zn", 0.4365, 0.6424, 0.6719], ["Zn", 0.2657, 0.6044, 0.4238], ["Ho", 0.8066, 0.3833, 0.6993], ["O", 0.4313, 0.4814, 0.6423], ["Zn", 0.5024, 0.0579, 0.5333], ["O", 0.1896, 0.0657, 0.7818], ["O", 0.9489, 0.3801, 0.2701], ["Zn", 0.8578, 0.4821, 0.2823], ["O", 0.9231, 0.4467, 0.485], ["Ho", 0.2571, 0.7531, 0.7434], ["O", 0.6437, 0.3036, 0.4094], ["O", 0.3922, 0.762, 0.3887], ["O", 0.1263, 0.0366, 0.2588], ["O", 0.5751, 0.9421, 0.5108], ["O", 0.869, 0.07, 0.2908], ["Zn", 0.0122, 0.0521, 0.7735], ["Ho", 0.1087, 0.3681, 0.7375], ["O", 0.1267, 0.2378, 0.6815], ["Zn", 0.522, 0.7917, 0.556], ["Ho", 0.9737, 0.8344, 0.2765], ["O", 0.3211, 0.4109, 0.7586], ["Zn", 0.5257, 0.2088, 0.6447], ["O", 0.2521, 0.6007, 0.2902], ["O", 0.1118, 0.4097, 0.3987], ["Zn", 0.293, 0.0458, 0.2764], ["Zn", 0.711, 0.7152, 0.7215], ["O", 0.4011, 0.7336, 0.6122], ["Zn", 0.0607, 0.1372, 0.2969], ["Ho", 0.8567, 0.2516, 0.8165], ["Zn", 0.7746, 0.2716, 0.3664], ["O", 0.8102, 0.0426, 0.667], ["O", 0.5576, 0.7478, 0.7264], ["O", 0.8672, 0.6422, 0.4337], ["O", 0.0978, 0.8863, 0.3495], ["Zn", 0.7871, 0.7768, 0.8273], ["O", 0.6421, 0.2493, 0.5214], ["O", 0.0243, 0.0723, 0.3729], ["O", 0.8811, 0.4644, 0.3569], ["Zn", 0.4062, 0.8113, 0.2962], ["Zn", 0.9979, 0.203, 0.4067], ["Ho", 0.4723, 0.606, 0.7969], ["O", 0.1813, 0.7612, 0.6607], ["O", 0.4357, 0.9279, 0.7144], ["Ho", 0.8157, 0.0459, 0.4984], ["Zn", 0.0748, 0.4159, 0.3244], ["O", 0.8255, 0.638, 0.5571], ["O", 0.4731, 0.549, 0.3399], ["O", 0.0854, 0.7619, 0.7819], ["Zn", 0.5352, 0.0564, 0.2259], ["O", 0.0439, 0.2154, 0.8062], ["Zn", 0.7569, 0.2816, 0.4634], ["Zn", 0.3049, 0.3474, 0.5806], ["Ho", 0.2493, 0.8605, 0.3973], ["Zn", 0.2031, 0.0865, 0.3713], ["Zn", 0.496, 0.1135, 0.3548], ["Zn", 0.9592, 0.5734, 0.7856], ["Zn", 0.9864, 0.8049, 0.7325], ["O", 0.0893, 0.8718, 0.5614], ["O", 0.8693, 0.872, 0.7626], ["O", 0.3106, 0.4974, 0.4669], ["O", 0.6759, 0.89, 0.4044], ["Ho", 0.478, 0.2553, 0.47], ["Ho", 0.1313, 0.0544, 0.4999], ["O", 0.6111, 0.1949, 0.7102], ["Zn", 0.8031, 0.7928, 0.5371], ["Zn", 0.5067, 0.3097, 0.2758], ["O", 0.2405, 0.572, 0.7034], ["Ho", 0.2134, 0.5746, 0.8658], ["O", 0.9756, 0.6548, 0.2478], ["Zn", 0.3734, 0.8768, 0.6432], ["O", 0.4637, 0.3887, 0.54], ["Ho", 0.9244, 0.8488, 0.4032], ["O", 0.4509, 0.1569, 0.2337], ["O", 0.6764, 0.4635, 0.2922], ["O", 0.7972, 0.7209, 0.3364], ["O", 0.6258, 0.7747, 0.8533], ["Ho", 0.2707, 0.2714, 0.8276], ["O", 0.0415, 0.188, 0.4804], ["Zn", 0.7378, 0.9341, 0.2388], ["Ho", 0.7025, 0.5102, 0.3817], ["O", 0.5261, 0.4599, 0.4324], ["O", 0.7935, 0.4081, 0.7964], ["Ho", 0.6395, 0.643, 0.2758], ["Ho", 0.6209, 0.5326, 0.5974], ["Zn", 0.2639, 0.0193, 0.5831], ["Ho", 0.6645, 0.0287, 0.7212], ["O", 0.0323, 0.5937, 0.5731], ["Zn", 0.3297, 0.4793, 0.2838], ["O", 0.4393, 0.041, 0.6061], ["Zn", 0.3421, 0.3441, 0.6941], ["O", 0.3289, 0.4744, 0.8601], ["O", 0.344, 0.0795, 0.516], ["O", 0.4484, 0.0301, 0.4243], ["O", 0.063, 0.4778, 0.8069], ["Ho", 0.4105, 0.1135, 0.7542], ["O", 0.3586, 0.1854, 0.6804], ["Ho", 0.0126, 0.7052, 0.5025], ["O", 0.943, 0.8265, 0.869], ["O", 0.8556, 0.9712, 0.5729], ["Zn", 0.8208, 0.2008, 0.2601], ["O", 0.171, 0.4048, 0.5756], ["O", 0.5835, 0.8125, 0.2952], ["O", 0.1817, 0.1496, 0.5858], ["Zn", 0.9742, 0.5398, 0.4174], ["O", 0.9531, 0.38, 0.6429], ["Ho", 0.9743, 0.1929, 0.6154], ["Ho", 0.1691, 0.9159, 0.8457], ["O", 0.703, 0.0704, 0.2126], ["O", 0.9112, 0.605, 0.7082], ["Ho", 0.8349, 0.3913, 0.5671], ["O", 0.6002, 0.6833, 0.54], ["Zn", 0.4983, 0.9098, 0.8231], ["O", 0.4513, 0.4564, 0.2376], ["O", 0.1115, 0.891, 0.4505], ["O", 0.6731, 0.0528, 0.8069], ["O", 0.2361, 0.1148, 0.8861], ["O", 0.0195, 0.9149, 0.6703], ["Zn", 0.8386, 0.9019, 0.6434], ["O", 0.8182, 0.1765, 0.4242], ["O", 0.7536, 0.7078, 0.651], ["O", 0.3521, 0.939, 0.3186], ["Ho", 0.3218, 0.3817, 0.394], ["O", 0.1482, 0.6695, 0.4456], ["O", 0.8874, 0.236, 0.5469], ["H", 0.0009, 0.6382, 0.2145], ["H", 0.2045, 0.6032, 0.26], ["H", 0.4173, 0.4209, 0.2038], ["H", 0.4457, 0.8193, 0.2016], ["H", 0.078, 0.697, 0.9108], ["H", 0.6187, 0.7725, 0.8901], ["H", 0.9229, 0.8375, 0.904], ["H", 0.2664, 0.1374, 0.9209]]}, "structure_after_r2scan": {"lattice_angstrom": [[11.46, 0.0, 0.0], [-5.73, 9.924, 0.0], [0.0, 0.0, 26.023]], "sites_fractional": [["Mo", 0.1113, 0.5835, 0.0569], ["Se", 0.7778, 0.2499, 0.9931], ["Se", 0.7772, 0.2508, 0.1209], ["Mo", 0.2782, 0.9169, 0.0578], ["Se", 0.944, 0.5841, 0.9934], ["Se", 0.9443, 0.5828, 0.1208], ["Mo", 0.1107, 0.0836, 0.0589], ["Se", 0.7779, 0.7506, 0.9936], ["Se", 0.7771, 0.749, 0.1211], ["Mo", 0.2778, 0.418, 0.0576], ["Se", 0.9456, 0.0832, 0.994], ["Se", 0.9431, 0.0839, 0.1225], ["Mo", 0.445, 0.75, 0.0573], ["Se", 0.1113, 0.4171, 0.9928], ["Se", 0.1106, 0.4173, 0.1213], ["Mo", 0.445, 0.2497, 0.0583], ["Se", 0.1117, 0.9182, 0.9944], ["Se", 0.111, 0.9161, 0.1224], ["Mo", 0.611, 0.583, 0.057], ["Se", 0.278, 0.2507, 0.9956], ["Se", 0.2787, 0.2515, 0.1224], ["Mo", 0.7782, 0.917, 0.0577], ["Se", 0.4444, 0.5835, 0.9931], ["Se", 0.4451, 0.5845, 0.1211], ["Mo", 0.6111, 0.0835, 0.0573], ["Se", 0.2797, 0.751, 0.9937], ["Se", 0.2773, 0.7491, 0.1212], ["Mo", 0.7774, 0.4167, 0.0568], ["Se", 0.4439, 0.0835, 0.9937], ["Se", 0.4451, 0.0827, 0.122], ["Mo", 0.9447, 0.7507, 0.0575], ["Se", 0.6097, 0.4155, 0.9933], ["Se", 0.612, 0.417, 0.1216], ["Mo", 0.9442, 0.2502, 0.0574], ["Se", 0.6118, 0.9168, 0.9934], ["Se", 0.6111, 0.9171, 0.121], ["Zn", 0.4924, 0.5461, 0.4913], ["Zn", 0.7564, 0.0457, 0.3516], ["Zn", 0.5456, 0.9415, 0.4341], ["O", 0.818, 0.8348, 0.2356], ["O", 0.91, 0.9255, 0.4796], ["Ho", 0.9824, 0.7326, 0.624], ["O", 0.4588, 0.2908, 0.7985], ["O", 0.6633, 0.1432, 0.3195], ["O", 0.398, 0.2408, 0.3399], ["O", 0.1484, 0.7329, 0.8857], ["O", 0.6693, 0.6068, 0.7829], ["Zn", 0.566, 0.7563, 0.369], ["O", 0.427, 0.8934, 0.2293], ["Ho", 0.098, 0.3989, 0.4966], ["O", 0.2082, 0.3526, 0.3175], ["O", 0.3551, 0.9626, 0.8101], ["O", 0.3603, 0.7211, 0.8077], ["Zn", 0.1677, 0.0915, 0.6487], ["O", 0.8704, 0.255, 0.7329], ["O", 0.2884, 0.2085, 0.4368], ["Ho", 0.1696, 0.5762, 0.6197], ["O", 0.691, 0.3901, 0.6228], ["Zn", 0.6366, 0.4276, 0.7937], ["Zn", 0.4329, 0.6347, 0.6697], ["Zn", 0.2814, 0.619, 0.4211], ["Ho", 0.8084, 0.389, 0.6946], ["O", 0.4332, 0.4762, 0.6406], ["Zn", 0.5199, 0.0731, 0.5313], ["O", 0.19, 0.0699, 0.7761], ["O", 0.9651, 0.4092, 0.2675], ["Zn", 0.8741, 0.5122, 0.2811], ["O", 0.9334, 0.4574, 0.4829], ["Ho", 0.252, 0.7549, 0.738], ["O", 0.6513, 0.3159, 0.405], ["O", 0.4076, 0.7826, 0.3874], ["O", 0.1465, 0.0618, 0.2615], ["O", 0.5888, 0.9541, 0.5101], ["O", 0.8892, 0.1066, 0.2949], ["Zn", 0.0243, 0.0727, 0.7499], ["Ho", 0.1053, 0.3726, 0.7322], ["O", 0.111, 0.2147, 0.6868], ["Zn", 0.5344, 0.8031, 0.5554], ["Ho", 0.9933, 0.861, 0.2794], ["O", 0.3163, 0.4138, 0.7545], ["Zn", 0.5272, 0.2148, 0.6406], ["O", 0.2674, 0.625, 0.2901], ["O", 0.1063, 0.4339, 0.3969], ["Zn", 0.3151, 0.0737, 0.2777], ["Zn", 0.7106, 0.7226, 0.7192], ["O", 0.4063, 0.7339, 0.6099], ["Zn", 0.0817, 0.1639, 0.2989], ["Ho", 0.8599, 0.2533, 0.8105], ["Zn", 0.7869, 0.2994, 0.3574], ["O", 0.8128, 0.0469, 0.6648], ["O", 0.5497, 0.7389, 0.7245], ["O", 0.8786, 0.6598, 0.4339], ["O", 0.1157, 0.9053, 0.352], ["Zn", 0.7911, 0.7835, 0.8221], ["O", 0.6567, 0.2612, 0.5171], ["O", 0.039, 0.0887, 0.3726], ["O", 0.8917, 0.4913, 0.3558], ["Zn", 0.4251, 0.8384, 0.3024], ["Zn", 0.0182, 0.2279, 0.4035], ["Ho", 0.4708, 0.6059, 0.7944], ["O", 0.1922, 0.7754, 0.6562], ["O", 0.4405, 0.9315, 0.7159], ["Ho", 0.8267, 0.0569, 0.4945], ["Zn", 0.0931, 0.4401, 0.3211], ["O", 0.8324, 0.6498, 0.5552], ["O", 0.4985, 0.5742, 0.3427], ["O", 0.0853, 0.7648, 0.7782], ["Zn", 0.5666, 0.0872, 0.2441], ["O", 0.0424, 0.2224, 0.7991], ["Zn", 0.7685, 0.2956, 0.4571], ["Zn", 0.3107, 0.359, 0.5788], ["Ho", 0.2621, 0.8785, 0.4005], ["Zn", 0.2168, 0.1011, 0.3732], ["Zn", 0.5092, 0.1438, 0.361], ["Zn", 0.9556, 0.5765, 0.7802], ["Zn", 0.987, 0.8107, 0.7293], ["O", 0.0965, 0.8793, 0.5607], ["O", 0.874, 0.8805, 0.7577], ["O", 0.3175, 0.5016, 0.4611], ["O", 0.6927, 0.9146, 0.4077], ["Ho", 0.4894, 0.269, 0.4718], ["Ho", 0.1439, 0.0708, 0.502], ["O", 0.61, 0.2034, 0.7069], ["Zn", 0.8102, 0.8033, 0.5348], ["Zn", 0.521, 0.3397, 0.2777], ["O", 0.2382, 0.5762, 0.6995], ["Ho", 0.2108, 0.5834, 0.8584], ["O", 0.995, 0.6861, 0.2478], ["Zn", 0.3919, 0.8789, 0.6439], ["O", 0.4697, 0.3968, 0.5381], ["Ho", 0.9437, 0.8654, 0.4049], ["O", 0.4758, 0.1867, 0.2372], ["O", 0.6944, 0.4913, 0.2929], ["O", 0.8168, 0.7451, 0.3378], ["O", 0.625, 0.7691, 0.849], ["Ho", 0.2582, 0.2714, 0.8224], ["O", 0.0507, 0.2014, 0.4765], ["Zn", 0.7533, 0.9567, 0.2471], ["Ho", 0.7191, 0.5322, 0.3823], ["O", 0.5421, 0.4702, 0.433], ["O", 0.7918, 0.4089, 0.7903], ["Ho", 0.6616, 0.6707, 0.2781], ["Ho", 0.6268, 0.5392, 0.5948], ["Zn", 0.2761, 0.9842, 0.579], ["Ho", 0.6706, 0.0461, 0.7169], ["O", 0.0328, 0.6002, 0.5715], ["Zn", 0.3542, 0.513, 0.2874], ["O", 0.4566, 0.0408, 0.6046], ["Zn", 0.3397, 0.3382, 0.693], ["O", 0.317, 0.4748, 0.8557], ["O", 0.3558, 0.0995, 0.5212], ["O", 0.4573, 0.0471, 0.4295], ["O", 0.0613, 0.4818, 0.801], ["Ho", 0.4061, 0.1175, 0.7508], ["O", 0.356, 0.1823, 0.6745], ["Ho", 0.0169, 0.71, 0.5001], ["O", 0.9386, 0.8129, 0.8666], ["O", 0.8526, 0.9796, 0.5702], ["Zn", 0.8514, 0.2297, 0.2534], ["O", 0.1838, 0.4265, 0.5721], ["O", 0.5975, 0.8279, 0.2956], ["O", 0.1605, 0.1693, 0.5825], ["Zn", 0.0006, 0.5412, 0.4144], ["O", 0.9606, 0.3846, 0.6406], ["Ho", 0.9779, 0.1937, 0.6121], ["Ho", 0.1637, 0.9209, 0.8401], ["O", 0.722, 0.0883, 0.2131], ["O", 0.9208, 0.6098, 0.7025], ["Ho", 0.8446, 0.3958, 0.5643], ["O", 0.6073, 0.6905, 0.5383], ["Zn", 0.4944, 0.9162, 0.8114], ["O", 0.4711, 0.4837, 0.2412], ["O", 0.1258, 0.9042, 0.4531], ["O", 0.6746, 0.0579, 0.8014], ["O", 0.2187, 0.113, 0.8821], ["O", 0.0206, 0.9182, 0.6663], ["Zn", 0.8351, 0.9035, 0.6401], ["O", 0.8309, 0.1944, 0.4142], ["O", 0.7547, 0.7102, 0.6488], ["O", 0.3702, 0.9702, 0.3234], ["Ho", 0.3495, 0.3926, 0.3912], ["O", 0.1645, 0.6852, 0.4461], ["O", 0.8991, 0.2448, 0.5434], ["H", 0.0488, 0.6701, 0.2235], ["H", 0.2337, 0.636, 0.2575], ["H", 0.4377, 0.4545, 0.2069], ["H", 0.4765, 0.8624, 0.209], ["H", 0.0594, 0.6985, 0.9], ["H", 0.6265, 0.7996, 0.8835], ["H", 0.9183, 0.8259, 0.9013], ["H", 0.2486, 0.1366, 0.917]]}, "definitions": "The barrier for holes is the channel's valence edge less the insulator's, and that for electrons is the insulator's conduction edge less the channel's. By our own rule, the glass's valence edge passes over one filled level for every 20 anions, which in oxides usually puts it 0.2 to 0.7 eV under the highest, and with nitrogen can put it further. Its conduction edge passes over up to as many empty levels that are spread over fewer than ten atoms.", "run_times": ["r²SCAN and HSE06 on the channel in our DFT code, 2 runs (3 to 12 atoms): 10 to 58 s each on 16 vCPUs (AMD EPYC).", "melt, quench and vibrations of the glass with PET-MAD, 6 runs (121 atoms): 2,553 to 4,402 s each on 4 vCPUs (AMD EPYC).", "r²SCAN relaxation of the glass in our DFT code, 6 runs (121 atoms): 184 to 1,174 s each on 16 vCPUs (AMD EPYC, Intel Xeon).", "levels of the glass in our DFT code, once with HSE06 and twice with dielectric-dependent PBE0, 6 runs (121 atoms): 358 to 782 s each on 16 vCPUs (AMD EPYC, Intel Xeon).", "melt and quench of the film with PET-MAD, 16 runs (155 atoms): 1,091 to 3,408 s each on 4 vCPUs (AMD EPYC, Intel Xeon).", "relaxation of the sheet on the film with PET-MAD and D3, 16 runs (191 atoms): 357 to 1,257 s each on 4 vCPUs (AMD EPYC).", "r²SCAN+rVV10 relaxation of the stack in our DFT code, 15 runs (191 atoms): 108 to 207 s each on 16 vCPUs (AMD EPYC, Intel Xeon).", "r²SCAN+rVV10 relaxation of the stack in our DFT code, with no result as it stopped with an error, 2 runs: 289 to 311 s each on 16 vCPUs (AMD EPYC)."]}